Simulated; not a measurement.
{"formula": "Hf4SnSiC2", "space_group": "P-6m2", "property": "Bader charges", "method": {"name": "r²SCAN, with Bader's analysis of the density", "program": "our DFT code", "known_error": "In our tests on over 100 crystals, our DFT code's and VASP's mean charges of an element differed by 0.01 e in the median, and by about 0.3 e at most, in perchlorates, where our DFT code's match a calculation with all the electrons."}, "notes": ["Sites are numbered by element in the order of the structure's list, and are given only where an element's atoms differ by 0.05 e or more.", "A Bader charge is not an oxidation state: in a salt it's usually smaller, and in an alloy it also counts how the atoms share the space.", "Our own script averages the atoms' charges, and gives any maximum of the density on a bond between two like atoms of a non-metal or metalloid to those atoms.", "Electrons between the atoms, as in an electride, count as an atom's unless the density has a maximum there.", "The values leave out spin–orbit coupling."], "values": {"mean_charges_e": {"Hf": 1.68, "Sn": -0.98, "Si": -1.25, "C": -2.24}, "charges_of_unlike_sites_e": {"Hf1": 1.72, "Hf2": 1.63}, "mean_basin_volumes_Å3": {"Hf": 13.3, "Sn": 27.1, "Si": 22.6, "C": 14.0}}, "structure": {"cell": {"a": 3.302, "c": 13.874}, "sites": [["Hf", "2g", 0, 0, 0.3526], ["Hf", "2h", "1/3", "2/3", 0.1726], ["Sn", "1a", 0, 0, 0], ["Si", "1d", "1/3", "2/3", 0.5], ["C", "2i", "2/3", "1/3", 0.2613]], "relaxed_in": "r²SCAN", "starting_structure": "a calculated one from the Open Quantum Materials Database"}, "ground_state": {"method": "r²SCAN", "program": "our DFT code", "energy_above_hull_meV_per_atom": 87, "magnetic_order": "none"}, "run_times": {"this_property": ["Our DFT code, r²SCAN single point with Bader charges (8 atoms, 900 k-points): 25 s on 4 vCPUs (AMD EPYC)."]}}